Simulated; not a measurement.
{"formula": "Ag5Br2F3", "space_group": "C2/m", "property": "spin–orbit splittings at the band edges", "method": {"name": "r²SCAN with spin–orbit coupling", "program": "dft", "known_error": "In our tests on 11 semiconductors with no atom heavier than tellurium, r²SCAN's split-off energies were typically 5% under the measured ones (in Carrier and Wei, arXiv:cond-mat/0403409), while its gaps are usually too narrow, and its spin splittings have had only one test against measurement (Sakano et al., arXiv:1205.3005)."}, "notes": ["The bands, and so the gap, were made self-consistent with spin–orbit coupling, with no atom moved.", "The crystal has an inversion, which with time reversal keeps every level twofold, so no band's spins are split.", "Coordinates of k are in the reciprocal axes of the conventional cell.", "The remaining notes are on the crystal's structure and ground state.", "r²SCAN puts Cu's and Ag's filled d levels too high, so such a compound's gap is typically 1 to 2 eV too narrow, and can close."], "structure": {"cell": {"a": 12.616, "b": 4, "c": 8.755, "beta": 124.06}, "sites": [["Ag", "2a", 0, 0, 0], ["Ag", "4i", 0.0877, 0, 0.4364], ["Ag", "4i", 0.2976, 0, 0.1873], ["Br", "4i", 0.3356, 0, 0.7389], ["F", "2d", 0, 0.5, 0.5], ["F", "4i", 0.1149, 0, 0.8501]], "relaxed_in": "r²SCAN", "starting_structure": "a calculated one from the Alexandria database"}, "values": {"r²SCAN_gap_without_the_coupling_eV": 0.55, "r²SCAN_gap_with_the_coupling_eV": 0.52, "valence_top_at": "zone-boundary point k = (1, 0, −0.5)", "conduction_bottom_at": "Γ", "valence_spin_splitting_meV": 0, "valence_spin_splitting_coefficient_α_eV_Å": 0, "conduction_spin_splitting_meV": 0, "conduction_spin_splitting_coefficient_α_eV_Å": 0}, "ground_state": {"method": "r²SCAN", "program": "dft", "energy_above_hull_meV_per_atom": 0, "magnetic_order": "none"}, "notes_on_the_results": {"notes": ["Without the coupling, neither edge is a threefold level that lies clear of the other bands, so no split-off energy is given."]}, "run_times": {"this_property": ["r²SCAN+SOC single point with band energies (10 atoms, 81 k-points, with a search for the band edges over many further k-points): 12 s on 16 vCPUs (Intel Xeon)."]}}